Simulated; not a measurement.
{"subject": "A step of wet etching: the Si–N bond of SiF₃–NHSiF₃, attacked in water by water, helped by H₃PO₄, with 3 further water molecules", "context": "The cluster is a free molecule that stands for one site of silicon nitride, with no lattice to hold it. The etchant is met in hot phosphoric acid. Clusters and etchants are crossed systematically, so this needn't be a workable etch, and one step's rate isn't a film's etch rate.", "cluster_smiles": "F[Si](F)(F)[NH:2][Si:1](F)(F)F", "etchant_smiles": "[OH2:3].OP(O)(O)=O", "numbered_atoms": "1 is the centre, 2 leaves it, and 3 or an atom like it attacks. Protons on N, O, S and halogens are free to move, so the names are of the starting forms.", "total_charge": 0, "method": {"search": "A learned potential (OrbMol-v2), with a correction for the solvent that we fitted to DFT, searched at random for the complexes, intermediates and saddles, with protons passing directly or by way of the other molecules. It kept only paths on which the named etchant breaks the named bond, though a water may bind the centre too, and which leave the cluster's other bonds whole. So an attack by another of the molecules, on another bond or on a capping group may be faster. Most of that search ran on a quicker network that we taught to copy the potential, which then refined the lowest. All structures are closed shells, so no path by way of radicals, or of the solid's own electrons and holes, was searched.", "structures_and_vibrations": "B3LYP-D4 in PySCF, in a C-PCM continuum of water with SMD's radii (but at least 2 Å for metals), then converged the lowest candidates, followed each saddle downhill to both its ends by relaxations in short steps, and gave the vibrations, by differences of its forces. Its basis is def2-SVP on H to F, and def2-TZVP on heavier atoms without the main groups' f functions, with diffuse functions on N, chalcogens and halogens. Every structure, vibration and energy here is from DFT or beyond. ", "energies": "Final energies are single points by PySCF, in the def2-TZVPD basis with density fitting, in SMD's continuum of water at 25 °C, with SMD18's radii for Br and I and at least 2 Å for each metal. Elements past Kr have def2's scalar-relativistic core potentials, and there is no other relativity, no spin–orbit coupling and no counterpoise correction. The second continuum is C-PCM, with 1.2 times the van der Waals radii (1.32 Å for H, and at least 2.4 Å for metals) and no surface tensions. The values in a vacuum are on the same structures. There most ions with two or more negative charges don't bind their last electrons, which only the basis holds in. CCSD(T) is a composite estimate of its basis limit in a vacuum, with ωB97M-V's solvation energy added: Hartree–Fock in quadruple zeta, MP2's correlation extrapolated from triple and quadruple zeta (both by PySCF), and Psi4's DLPNO-CCSD(T) less its local MP2 in triple zeta, with its normal cut-offs, but for a tight one on pairs and looser ones on triples. The bases are jun-cc-pV(n+d)Z for H, B to F and Al to Cl, cc-pwCVnZ for the d block, and aug-cc-pwCVnZ less its highest diffuse shell for the heavier p block, with core potentials from Cu on. The d block's outer cores and the heavier p block's d shells are correlated, and other cores are frozen. On 14 small reactions of ours, the local approximation was 0.014 eV (0.6% of their mean size) from canonical CCSD(T) on average, and at most 0.04 eV (3%), and bound every complex a little too weakly.", "charges_and_bond_orders": "Charges, Wiberg's bond orders (both in intrinsic atomic orbitals) and frontier levels are ωB97M-V's in SMD. Atoms are numbered by their lines in that point's own structure, and angles are in degrees.", "free_energies": "A free energy adds to each method's energy the zero-point and thermal terms of a rigid rotor and harmonic oscillator, with Grimme's free-rotor entropy for soft modes, at 1 mol/L. Each state is the lowest arrangement that was found for it, with no symmetry number or entropy of conformers, so values are for one bond. Changes of conformer and of hydrogen bonds, the moves of protons away from an intermediate's centre or within the reactants' and products' complexes, and a metal's uptake of water are all taken to be fast.", "barriers_and_rates": "The barrier is the largest rise in free energy along the path, from the separate reactants, their complex, or any intermediate that is reached before that rise's top. B3LYP-D4, with estimated thermal terms, judges which minima off the path are so reached. But where such a minimum seemed deep enough to raise the barrier, and its way in lay within about 30 kJ/mol of that top, ωB97M-V at 25 °C settles it for all methods. Every method's barrier is along the path that is lowest by ωB97M-V, which needn't be its own lowest. Rates are Eyring's, with no tunnelling or recrossing. The continuum is that of pure water at 25 °C at every temperature, which is a rough stand-in for a hot or concentrated bath, and its own entropy is counted in the energy. Bringing molecules together costs a gas's entropy here, so a barrier from the separate reactants probably grows too fast with temperature, by roughly 15 kJ/mol in 100 K, and these rates give no reliable activation energy."}, "known_errors": "These calculations missed their check against measurements, in every method. On 31 measured rates of molecules in water, ωB97M-V's barriers are 13 kJ/mol (17%) off on average, which is over a hundredfold in rate. It orders 49 of 53 clearly different pairs of molecules' rates rightly, but its differences are about as far off as the measured ones are large. Against 19 etch rates of Si, Ge and their compounds, each taken as one site's barrier, it's 27 kJ/mol (30%) off, and orders only 16 of 21 clear pairs rightly, so it doesn't predict selectivities. Its 22 activation energies are 30 kJ/mol (51%) too low on average. No molecule tested an oxidation, fluoride's attack on Si, or any bond of Si or Ge but Si–O, and nothing tested HfO₂, ZrO₂, a low-k film or any III–V compound but AlN. For Si–N bonds, ωB97M-V's barriers are 38 kJ/mol (40%) too low on average against six etch rates of silicon nitride, and they wrongly make it faster than silica in dilute HF. Water's own path also runs in such a bath, so a barrier above water's doesn't mean that this etchant slows the step. In our own tests, three new searches in place of the one, with an earlier and less thorough way of following them up, moved 102 barriers by 4 kJ/mol (6%) on average, 13 of them by over 10, and by at most 26. Converging and vibrating the structures again in a triple-zeta basis on every atom moved 21 smaller cases' barriers by 1.2 kJ/mol (1.4%) on average, and by at most 4. The forces leave out the grid's response. Adding it, on a finer grid, moved 34 structures' free energies by 0.3 kJ/mol on average (0.4% of a typical barrier), and by at most 3.", "separate_reactants": {"about": "The zero of every level is the cluster alone at 1 mol/L, and the etchant together with its waters at 1 mol/L, each in the continuum.", "cluster": {"centre": "Si6", "centre's_charge": 2.12, "centre's_neighbours": [{"atoms": "Si6–N5", "group": "NH(Si), which leaves", "length_ang": 1.685, "bond_order": 0.79, "charge": -1.25, "hydrogen_bonds_accepted": 0}, {"atoms": "Si6–F7", "group": "F", "length_ang": 1.586, "bond_order": 0.67, "charge": -0.56, "hydrogen_bonds_accepted": 0, "angle_from_the_leaving_atom": 114}, {"atoms": "Si6–F8", "group": "F", "length_ang": 1.584, "bond_order": 0.66, "charge": -0.56, "hydrogen_bonds_accepted": 0, "angle_from_the_leaving_atom": 110}, {"atoms": "Si6–F9", "group": "F", "length_ang": 1.583, "bond_order": 0.67, "charge": -0.56, "hydrogen_bonds_accepted": 0, "angle_from_the_leaving_atom": 111}], "highest_filled_eV": -11.857, "lowest_empty_eV": 0.512, "imaginary_modes_counted_as_real_per_cm": ["30i"]}, "etchant_with_its_waters": {"molecules": "H₃PO₄ + 4 H₂O", "highest_filled_eV": -11.133}}, "mechanism": "associative: the centre takes a new group, and the bond breaks afterwards", "lowest_path_found": [{"point": "the reactants' complex", "molecules": "Si₂HNF₆ + H₃PO₄ + 4 H₂O", "free_energy_at_25_C_kJ_per_mol": {"ωB97M-V": 20.6, "PBE0-D3(BJ)": 14.4, "r²SCAN-D4": 13.3, "LC-ωPBE-D3(BJ)": 19.0, "ωB97M-V in C-PCM": 25.8}, "energy_without_thermal_terms_by_ωB97M-V_kJ_per_mol": -34.9, "centre": "Si6", "centre's_charge": 2.11, "centre's_neighbours": [{"atoms": "Si6–N5", "group": "NH(Si), which leaves", "length_ang": 1.671, "bond_order": 0.81, "charge": -1.27, "hydrogen_bonds_accepted": 0}, {"atoms": "Si6–F7", "group": "F", "length_ang": 1.585, "bond_order": 0.67, "charge": -0.56, "hydrogen_bonds_accepted": 0, "angle_from_the_leaving_atom": 112}, {"atoms": "Si6–F8", "group": "F", "length_ang": 1.587, "bond_order": 0.67, "charge": -0.56, "hydrogen_bonds_accepted": 0, "angle_from_the_leaving_atom": 113}, {"atoms": "Si6–F9", "group": "F", "length_ang": 1.594, "bond_order": 0.65, "charge": -0.56, "hydrogen_bonds_accepted": 1, "angle_from_the_leaving_atom": 112}], "imaginary_modes_counted_as_real_per_cm": ["21i"]}, {"point": "held point 1", "what": "No lower saddle was found for this part, in which Si6–O17 forms. In its place this is the structure relaxed with Si6–O17 held apart, from which DFT falls to the bonded side when it's let go.", "force_left_on_that_bond_eV_per_ang": 0.01, "free_energy_at_25_C_kJ_per_mol": {"ωB97M-V": 28.1, "PBE0-D3(BJ)": 24.5, "r²SCAN-D4": 20.8, "LC-ωPBE-D3(BJ)": 25.8, "ωB97M-V in C-PCM": 34.3}, "energy_without_thermal_terms_by_ωB97M-V_kJ_per_mol": -31.9, "centre": "Si6", "centre's_charge": 2.1, "centre's_neighbours": [{"atoms": "Si6–N5", "group": "NH(Si), which leaves", "length_ang": 1.678, "bond_order": 0.8, "charge": -1.25, "hydrogen_bonds_accepted": 0}, {"atoms": "Si6–F7", "group": "F", "length_ang": 1.585, "bond_order": 0.67, "charge": -0.56, "hydrogen_bonds_accepted": 0, "angle_from_the_leaving_atom": 113}, {"atoms": "Si6–F8", "group": "F", "length_ang": 1.585, "bond_order": 0.66, "charge": -0.56, "hydrogen_bonds_accepted": 0, "angle_from_the_leaving_atom": 115}, {"atoms": "Si6–F9", "group": "F", "length_ang": 1.59, "bond_order": 0.65, "charge": -0.57, "hydrogen_bonds_accepted": 0, "angle_from_the_leaving_atom": 109}, {"atoms": "Si6–O17", "group": "OH₂", "length_ang": 3.37, "bond_order": 0, "charge": -0.77, "hydrogen_bonds_accepted": 1, "angle_from_the_leaving_atom": 78}]}, {"point": "intermediate 1", "what": "an adduct", "molecules": "Si₂H₃NOF₆ + H₃PO₄ + 3 H₂O", "free_energy_at_25_C_kJ_per_mol": {"ωB97M-V": -2.9, "PBE0-D3(BJ)": -3.0, "r²SCAN-D4": -10.1, "LC-ωPBE-D3(BJ)": -7.8, "ωB97M-V in C-PCM": 5.7}, "energy_without_thermal_terms_by_ωB97M-V_kJ_per_mol": -63.6, "centre": "Si6", "centre's_charge": 2.0, "centre's_neighbours": [{"atoms": "Si6–N5", "group": "NH(Si), which leaves", "length_ang": 1.73, "bond_order": 0.72, "charge": -1.22, "hydrogen_bonds_accepted": 0}, {"atoms": "Si6–F7", "group": "F", "length_ang": 1.694, "bond_order": 0.5, "charge": -0.63, "hydrogen_bonds_accepted": 0, "angle_from_the_leaving_atom": 90}, {"atoms": "Si6–F8", "group": "F", "length_ang": 1.709, "bond_order": 0.49, "charge": -0.61, "hydrogen_bonds_accepted": 1, "angle_from_the_leaving_atom": 92}, {"atoms": "Si6–F9", "group": "F", "length_ang": 1.624, "bond_order": 0.62, "charge": -0.59, "hydrogen_bonds_accepted": 0, "angle_from_the_leaving_atom": 121}, {"atoms": "Si6–O16", "group": "OH₂", "length_ang": 1.71, "bond_order": 0.58, "charge": -0.74, "hydrogen_bonds_accepted": 0, "angle_from_the_leaving_atom": 124}]}, {"point": "saddle 1", "what": "Between the two ends of its descents, Si6–O13 forms and H27 moves from O15 to O17.", "unstable_mode_per_cm": "51i", "that_mode_mostly_changes": ["Si6–O13"], "free_energy_at_25_C_kJ_per_mol": {"ωB97M-V": 26.7, "PBE0-D3(BJ)": 36.7, "r²SCAN-D4": 25.8, "LC-ωPBE-D3(BJ)": 29.3, "ωB97M-V in C-PCM": 39.1}, "energy_without_thermal_terms_by_ωB97M-V_kJ_per_mol": -45.0, "centre": "Si6", "centre's_charge": 1.98, "centre's_neighbours": [{"atoms": "Si6–N5", "group": "NH(Si), which leaves", "length_ang": 1.753, "bond_order": 0.69, "charge": -1.21, "hydrogen_bonds_accepted": 0}, {"atoms": "Si6–F7", "group": "F", "length_ang": 1.63, "bond_order": 0.59, "charge": -0.6, "hydrogen_bonds_accepted": 0, "angle_from_the_leaving_atom": 106}, {"atoms": "Si6–F8", "group": "F", "length_ang": 1.703, "bond_order": 0.48, "charge": -0.59, "hydrogen_bonds_accepted": 1, "angle_from_the_leaving_atom": 89}, {"atoms": "Si6–F9", "group": "F", "length_ang": 1.656, "bond_order": 0.55, "charge": -0.62, "hydrogen_bonds_accepted": 0, "angle_from_the_leaving_atom": 92}, {"atoms": "Si6–O13", "group": "O(P)", "length_ang": 2.69, "bond_order": 0.09, "charge": -1.04, "hydrogen_bonds_accepted": 0, "angle_from_the_leaving_atom": 81}, {"atoms": "Si6–O18", "group": "OH₂", "length_ang": 1.778, "bond_order": 0.52, "charge": -0.69, "hydrogen_bonds_accepted": 0, "angle_from_the_leaving_atom": 155}], "other_changing_bonds": [{"atoms": "O15–H27", "length_ang": 1.041, "bond_order": 0.63}, {"atoms": "O17–H27", "length_ang": 1.501, "bond_order": 0.2}]}, {"point": "intermediate 2", "what": "an adduct", "molecules": "Si₂H₅PNO₅F₆⁻ + H₃O⁺ + 2 H₂O", "free_energy_at_25_C_kJ_per_mol": {"ωB97M-V": 5.7, "PBE0-D3(BJ)": 12.5, "r²SCAN-D4": 2.8, "LC-ωPBE-D3(BJ)": 3.0, "ωB97M-V in C-PCM": 18.2}, "energy_without_thermal_terms_by_ωB97M-V_kJ_per_mol": -74.2, "centre": "Si6", "centre's_charge": 1.92, "centre's_neighbours": [{"atoms": "Si6–N5", "group": "NH(Si), which leaves", "length_ang": 1.834, "bond_order": 0.58, "charge": -1.2, "hydrogen_bonds_accepted": 1}, {"atoms": "Si6–F7", "group": "F", "length_ang": 1.675, "bond_order": 0.54, "charge": -0.63, "hydrogen_bonds_accepted": 0, "angle_from_the_leaving_atom": 96}, {"atoms": "Si6–F8", "group": "F", "length_ang": 1.694, "bond_order": 0.51, "charge": -0.63, "hydrogen_bonds_accepted": 1, "angle_from_the_leaving_atom": 92}, {"atoms": "Si6–F9", "group": "F", "length_ang": 1.716, "bond_order": 0.47, "charge": -0.6, "hydrogen_bonds_accepted": 1, "angle_from_the_leaving_atom": 91}, {"atoms": "Si6–O13", "group": "O(P)", "length_ang": 1.778, "bond_order": 0.49, "charge": -0.98, "hydrogen_bonds_accepted": 0, "angle_from_the_leaving_atom": 95}, {"atoms": "Si6–O18", "group": "OH₂", "length_ang": 1.901, "bond_order": 0.4, "charge": -0.67, "hydrogen_bonds_accepted": 0, "angle_from_the_leaving_atom": 178}]}, {"point": "saddle 2", "what": "Between the two ends of its descents, H22 moves from O17 to N5 and H30 moves from O18 to O17.", "unstable_mode_per_cm": "481i", "that_mode_mostly_changes": ["O18–H30", "O17–H30"], "free_energy_at_25_C_kJ_per_mol": {"ωB97M-V": 27.9, "PBE0-D3(BJ)": 32.1, "r²SCAN-D4": 19.3, "LC-ωPBE-D3(BJ)": 23.3, "ωB97M-V in C-PCM": 46.3}, "energy_without_thermal_terms_by_ωB97M-V_kJ_per_mol": -45.9, "centre": "Si6", "centre's_charge": 1.91, "centre's_neighbours": [{"atoms": "Si6–N5", "group": "NH(Si), which leaves", "length_ang": 1.847, "bond_order": 0.56, "charge": -1.18, "hydrogen_bonds_accepted": 1}, {"atoms": "Si6–F7", "group": "F", "length_ang": 1.678, "bond_order": 0.53, "charge": -0.63, "hydrogen_bonds_accepted": 0, "angle_from_the_leaving_atom": 94}, {"atoms": "Si6–F8", "group": "F", "length_ang": 1.704, "bond_order": 0.49, "charge": -0.61, "hydrogen_bonds_accepted": 1, "angle_from_the_leaving_atom": 91}, {"atoms": "Si6–F9", "group": "F", "length_ang": 1.72, "bond_order": 0.47, "charge": -0.6, "hydrogen_bonds_accepted": 1, "angle_from_the_leaving_atom": 90}, {"atoms": "Si6–O15", "group": "O(P)", "length_ang": 1.772, "bond_order": 0.5, "charge": -0.98, "hydrogen_bonds_accepted": 0, "angle_from_the_leaving_atom": 95}, {"atoms": "Si6–O16", "group": "OH₂", "length_ang": 1.871, "bond_order": 0.43, "charge": -0.69, "hydrogen_bonds_accepted": 0, "angle_from_the_leaving_atom": 179}], "other_changing_bonds": [{"atoms": "N5–H22", "length_ang": 1.687, "bond_order": 0.15}, {"atoms": "O17–H22", "length_ang": 1.027, "bond_order": 0.67}, {"atoms": "O17–H30", "length_ang": 1.178, "bond_order": 0.45}, {"atoms": "O18–H30", "length_ang": 1.245, "bond_order": 0.38}]}, {"point": "intermediate 3", "what": "an adduct", "molecules": "Si₂H₆PNO₅F₆ + 3 H₂O", "free_energy_at_25_C_kJ_per_mol": {"ωB97M-V": -19.3, "PBE0-D3(BJ)": -9.6, "r²SCAN-D4": -19.9, "LC-ωPBE-D3(BJ)": -21.1, "ωB97M-V in C-PCM": -9.9}, "energy_without_thermal_terms_by_ωB97M-V_kJ_per_mol": -99.6, "centre": "Si6", "centre's_charge": 1.95, "centre's_neighbours": [{"atoms": "Si6–N5", "group": "NH₂(Si), which leaves", "length_ang": 1.983, "bond_order": 0.41, "charge": -0.98, "hydrogen_bonds_accepted": 0}, {"atoms": "Si6–F7", "group": "F", "length_ang": 1.675, "bond_order": 0.54, "charge": -0.63, "hydrogen_bonds_accepted": 0, "angle_from_the_leaving_atom": 89}, {"atoms": "Si6–F8", "group": "F", "length_ang": 1.669, "bond_order": 0.53, "charge": -0.63, "hydrogen_bonds_accepted": 0, "angle_from_the_leaving_atom": 90}, {"atoms": "Si6–F9", "group": "F", "length_ang": 1.686, "bond_order": 0.5, "charge": -0.62, "hydrogen_bonds_accepted": 0, "angle_from_the_leaving_atom": 89}, {"atoms": "Si6–O14", "group": "O(P)", "length_ang": 1.755, "bond_order": 0.52, "charge": -0.99, "hydrogen_bonds_accepted": 0, "angle_from_the_leaving_atom": 86}, {"atoms": "Si6–O18", "group": "OH₂", "length_ang": 1.818, "bond_order": 0.47, "charge": -0.7, "hydrogen_bonds_accepted": 0, "angle_from_the_leaving_atom": 178}]}, {"point": "saddle 3", "what": "Between the two ends of its descents, H20 moves from O10 to O17.", "unstable_mode_per_cm": "262i", "that_mode_mostly_changes": ["O17–H20", "O10–H20"], "free_energy_at_25_C_kJ_per_mol": {"ωB97M-V": -19.9, "PBE0-D3(BJ)": -11.9, "r²SCAN-D4": -24.7, "LC-ωPBE-D3(BJ)": -23.3, "ωB97M-V in C-PCM": -10.9}, "energy_without_thermal_terms_by_ωB97M-V_kJ_per_mol": -94.7, "note": "By ωB97M-V, with the thermal terms, it lies under a neighbouring minimum, and so is no barrier from that side.", "centre": "Si6", "centre's_charge": 1.95, "centre's_neighbours": [{"atoms": "Si6–N5", "group": "NH₂(Si), which leaves", "length_ang": 2.04, "bond_order": 0.36, "charge": -0.99, "hydrogen_bonds_accepted": 0}, {"atoms": "Si6–F7", "group": "F", "length_ang": 1.658, "bond_order": 0.56, "charge": -0.62, "hydrogen_bonds_accepted": 0, "angle_from_the_leaving_atom": 179}, {"atoms": "Si6–F8", "group": "F", "length_ang": 1.67, "bond_order": 0.54, "charge": -0.63, "hydrogen_bonds_accepted": 0, "angle_from_the_leaving_atom": 85}, {"atoms": "Si6–F9", "group": "F", "length_ang": 1.689, "bond_order": 0.52, "charge": -0.62, "hydrogen_bonds_accepted": 1, "angle_from_the_leaving_atom": 87}, {"atoms": "Si6–O10", "group": "OH₂", "length_ang": 1.795, "bond_order": 0.48, "charge": -0.75, "hydrogen_bonds_accepted": 0, "angle_from_the_leaving_atom": 86}, {"atoms": "Si6–O11", "group": "O(P)", "length_ang": 1.766, "bond_order": 0.5, "charge": -0.98, "hydrogen_bonds_accepted": 0, "angle_from_the_leaving_atom": 85}], "other_changing_bonds": [{"atoms": "O10–H20", "length_ang": 1.15, "bond_order": 0.47}, {"atoms": "O17–H20", "length_ang": 1.274, "bond_order": 0.36}]}, {"point": "intermediate 4", "what": "an adduct", "molecules": "Si₂H₅PNO₅F₆⁻ + H₃O⁺ + 2 H₂O", "free_energy_at_25_C_kJ_per_mol": {"ωB97M-V": -14.7, "PBE0-D3(BJ)": -6.3, "r²SCAN-D4": -18.7, "LC-ωPBE-D3(BJ)": -17.2, "ωB97M-V in C-PCM": -2.8}, "energy_without_thermal_terms_by_ωB97M-V_kJ_per_mol": -95.4, "centre": "Si6", "centre's_charge": 1.94, "centre's_neighbours": [{"atoms": "Si6–N5", "group": "NH₂(Si), which leaves", "length_ang": 2.068, "bond_order": 0.34, "charge": -0.99, "hydrogen_bonds_accepted": 0}, {"atoms": "Si6–F7", "group": "F", "length_ang": 1.665, "bond_order": 0.55, "charge": -0.62, "hydrogen_bonds_accepted": 0, "angle_from_the_leaving_atom": 177}, {"atoms": "Si6–F8", "group": "F", "length_ang": 1.679, "bond_order": 0.53, "charge": -0.63, "hydrogen_bonds_accepted": 0, "angle_from_the_leaving_atom": 85}, {"atoms": "Si6–F9", "group": "F", "length_ang": 1.706, "bond_order": 0.51, "charge": -0.62, "hydrogen_bonds_accepted": 1, "angle_from_the_leaving_atom": 85}, {"atoms": "Si6–O10", "group": "OH", "length_ang": 1.742, "bond_order": 0.56, "charge": -0.85, "hydrogen_bonds_accepted": 1, "angle_from_the_leaving_atom": 87}, {"atoms": "Si6–O11", "group": "O(P)", "length_ang": 1.78, "bond_order": 0.48, "charge": -0.98, "hydrogen_bonds_accepted": 0, "angle_from_the_leaving_atom": 86}]}, {"point": "saddle 4", "what": "Between the two ends of its descents, Si6–O13 breaks and H23 moves from O10 to O13.", "unstable_mode_per_cm": "35i", "that_mode_mostly_changes": ["Si6–O13"], "free_energy_at_25_C_kJ_per_mol": {"ωB97M-V": 25.6, "PBE0-D3(BJ)": 27.8, "r²SCAN-D4": 18.5, "LC-ωPBE-D3(BJ)": 23.3, "ωB97M-V in C-PCM": 30.4}, "energy_without_thermal_terms_by_ωB97M-V_kJ_per_mol": -44.1, "centre": "Si6", "centre's_charge": 2.0, "centre's_neighbours": [{"atoms": "Si6–N5", "group": "NH₂(Si), which leaves", "length_ang": 1.913, "bond_order": 0.48, "charge": -1.01, "hydrogen_bonds_accepted": 0}, {"atoms": "Si6–F7", "group": "F", "length_ang": 1.618, "bond_order": 0.61, "charge": -0.59, "hydrogen_bonds_accepted": 0, "angle_from_the_leaving_atom": 105}, {"atoms": "Si6–F8", "group": "F", "length_ang": 1.658, "bond_order": 0.55, "charge": -0.62, "hydrogen_bonds_accepted": 0, "angle_from_the_leaving_atom": 85}, {"atoms": "Si6–F9", "group": "F", "length_ang": 1.69, "bond_order": 0.51, "charge": -0.61, "hydrogen_bonds_accepted": 0, "angle_from_the_leaving_atom": 85}, {"atoms": "Si6–O13", "group": "OH(P)", "length_ang": 3.125, "bond_order": 0, "charge": -0.88, "hydrogen_bonds_accepted": 0, "angle_from_the_leaving_atom": 71}, {"atoms": "Si6–O18", "group": "OH", "length_ang": 1.659, "bond_order": 0.73, "charge": -0.86, "hydrogen_bonds_accepted": 1, "angle_from_the_leaving_atom": 141}], "other_changing_bonds": [{"atoms": "O10–H23", "length_ang": 1.553, "bond_order": 0.18}, {"atoms": "O13–H23", "length_ang": 1.023, "bond_order": 0.65}]}, {"point": "intermediate 5", "what": "an adduct", "molecules": "Si₂H₃NOF₆ + H₃PO₄ + 3 H₂O", "free_energy_at_25_C_kJ_per_mol": {"ωB97M-V": 8.7, "PBE0-D3(BJ)": 8.0, "r²SCAN-D4": 0.0, "LC-ωPBE-D3(BJ)": 7.7, "ωB97M-V in C-PCM": 10.0}, "energy_without_thermal_terms_by_ωB97M-V_kJ_per_mol": -64.6, "centre": "Si6", "centre's_charge": 2.03, "centre's_neighbours": [{"atoms": "Si6–N5", "group": "NH₂(Si), which leaves", "length_ang": 2.079, "bond_order": 0.35, "charge": -1.0, "hydrogen_bonds_accepted": 0}, {"atoms": "Si6–F7", "group": "F", "length_ang": 1.647, "bond_order": 0.58, "charge": -0.61, "hydrogen_bonds_accepted": 0, "angle_from_the_leaving_atom": 176}, {"atoms": "Si6–F8", "group": "F", "length_ang": 1.621, "bond_order": 0.61, "charge": -0.58, "hydrogen_bonds_accepted": 0, "angle_from_the_leaving_atom": 84}, {"atoms": "Si6–F9", "group": "F", "length_ang": 1.623, "bond_order": 0.6, "charge": -0.58, "hydrogen_bonds_accepted": 0, "angle_from_the_leaving_atom": 84}, {"atoms": "Si6–O17", "group": "OH", "length_ang": 1.63, "bond_order": 0.75, "charge": -0.89, "hydrogen_bonds_accepted": 1, "angle_from_the_leaving_atom": 87}]}, {"point": "saddle 5", "what": "Between the two ends of its descents, Si6–N5 breaks.", "unstable_mode_per_cm": "154i", "that_mode_mostly_changes": ["N5–Si6"], "free_energy_at_25_C_kJ_per_mol": {"ωB97M-V": 10.3, "PBE0-D3(BJ)": 10.5, "r²SCAN-D4": 2.0, "LC-ωPBE-D3(BJ)": 11.9, "ωB97M-V in C-PCM": 11.2}, "energy_without_thermal_terms_by_ωB97M-V_kJ_per_mol": -60.4, "centre": "Si6", "centre's_charge": 2.05, "centre's_neighbours": [{"atoms": "Si6–N5", "group": "NH₂(Si), which leaves", "length_ang": 2.317, "bond_order": 0.24, "charge": -1.02, "hydrogen_bonds_accepted": 0}, {"atoms": "Si6–F7", "group": "F", "length_ang": 1.629, "bond_order": 0.6, "charge": -0.6, "hydrogen_bonds_accepted": 0, "angle_from_the_leaving_atom": 175}, {"atoms": "Si6–F8", "group": "F", "length_ang": 1.606, "bond_order": 0.63, "charge": -0.57, "hydrogen_bonds_accepted": 0, "angle_from_the_leaving_atom": 81}, {"atoms": "Si6–F9", "group": "F", "length_ang": 1.609, "bond_order": 0.62, "charge": -0.57, "hydrogen_bonds_accepted": 0, "angle_from_the_leaving_atom": 80}, {"atoms": "Si6–O17", "group": "OH", "length_ang": 1.615, "bond_order": 0.78, "charge": -0.89, "hydrogen_bonds_accepted": 1, "angle_from_the_leaving_atom": 84}]}, {"point": "the products' complex", "molecules": "SiH₂O₂F₃⁻ + SiH₂NF₃ + H₄PO₄⁺ + 2 H₂O", "free_energy_at_25_C_kJ_per_mol": {"ωB97M-V": -21.2, "PBE0-D3(BJ)": -23.6, "r²SCAN-D4": -32.7, "LC-ωPBE-D3(BJ)": -25.2, "ωB97M-V in C-PCM": -19.1}, "energy_without_thermal_terms_by_ωB97M-V_kJ_per_mol": -82.3, "centre": "Si6", "centre's_charge": 2.01, "centre's_neighbours": [{"atoms": "Si6–N5", "group": "NH₂(Si), which leaves", "length_ang": 4.635, "bond_order": 0, "charge": -1.04, "hydrogen_bonds_accepted": 1}, {"atoms": "Si6–F7", "group": "F", "length_ang": 1.691, "bond_order": 0.53, "charge": -0.64, "hydrogen_bonds_accepted": 0}, {"atoms": "Si6–F8", "group": "F", "length_ang": 1.631, "bond_order": 0.61, "charge": -0.6, "hydrogen_bonds_accepted": 0}, {"atoms": "Si6–F9", "group": "F", "length_ang": 1.727, "bond_order": 0.46, "charge": -0.6, "hydrogen_bonds_accepted": 1}, {"atoms": "Si6–O17", "group": "OH", "length_ang": 1.667, "bond_order": 0.7, "charge": -0.88, "hydrogen_bonds_accepted": 1}, {"atoms": "Si6–O18", "group": "OH", "length_ang": 1.684, "bond_order": 0.65, "charge": -0.84, "hydrogen_bonds_accepted": 1}], "imaginary_modes_counted_as_real_per_cm": ["4i"]}], "another_path": {"mechanism": "associative: the centre takes a new group, and the bond breaks afterwards", "points": ["the reactants' complex", "held point 1", "intermediate 1", {"point": "saddle 6", "what": "Between the two ends of its descents, H26 moves from O16 to O18.", "unstable_mode_per_cm": "259i", "that_mode_mostly_changes": ["O18–H26", "O16–H26"], "free_energy_at_25_C_kJ_per_mol": {"ωB97M-V": -4.5, "PBE0-D3(BJ)": -5.3, "r²SCAN-D4": -12.9, "LC-ωPBE-D3(BJ)": -10.0, "ωB97M-V in C-PCM": 4.1}, "energy_without_thermal_terms_by_ωB97M-V_kJ_per_mol": -62.8, "note": "By ωB97M-V, with the thermal terms, it lies under a neighbouring minimum, and so is no barrier from that side.", "centre": "Si6", "centre's_charge": 1.99, "centre's_neighbours": [{"atoms": "Si6–N5", "group": "NH(Si), which leaves", "length_ang": 1.731, "bond_order": 0.72, "charge": -1.22, "hydrogen_bonds_accepted": 0}, {"atoms": "Si6–F7", "group": "F", "length_ang": 1.698, "bond_order": 0.49, "charge": -0.63, "hydrogen_bonds_accepted": 0, "angle_from_the_leaving_atom": 90}, {"atoms": "Si6–F8", "group": "F", "length_ang": 1.713, "bond_order": 0.48, "charge": -0.61, "hydrogen_bonds_accepted": 1, "angle_from_the_leaving_atom": 91}, {"atoms": "Si6–F9", "group": "F", "length_ang": 1.625, "bond_order": 0.61, "charge": -0.59, "hydrogen_bonds_accepted": 0, "angle_from_the_leaving_atom": 121}, {"atoms": "Si6–O16", "group": "OH₂", "length_ang": 1.702, "bond_order": 0.6, "charge": -0.76, "hydrogen_bonds_accepted": 0, "angle_from_the_leaving_atom": 124}], "other_changing_bonds": [{"atoms": "O16–H26", "length_ang": 1.145, "bond_order": 0.47}, {"atoms": "O18–H26", "length_ang": 1.273, "bond_order": 0.36}]}, {"point": "intermediate 6", "what": "an adduct", "molecules": "Si₂H₂NOF₆⁻ + H₃PO₄ + H₃O⁺ + 2 H₂O", "free_energy_at_25_C_kJ_per_mol": {"ωB97M-V": -6.8, "PBE0-D3(BJ)": -6.8, "r²SCAN-D4": -12.0, "LC-ωPBE-D3(BJ)": -8.4, "ωB97M-V in C-PCM": 2.0}, "energy_without_thermal_terms_by_ωB97M-V_kJ_per_mol": -73.5, "centre": "Si6", "centre's_charge": 1.99, "centre's_neighbours": [{"atoms": "Si6–N5", "group": "NH(Si), which leaves", "length_ang": 1.739, "bond_order": 0.7, "charge": -1.23, "hydrogen_bonds_accepted": 0}, {"atoms": "Si6–F7", "group": "F", "length_ang": 1.682, "bond_order": 0.53, "charge": -0.64, "hydrogen_bonds_accepted": 0, "angle_from_the_leaving_atom": 92}, {"atoms": "Si6–F8", "group": "F", "length_ang": 1.751, "bond_order": 0.43, "charge": -0.59, "hydrogen_bonds_accepted": 1, "angle_from_the_leaving_atom": 87}, {"atoms": "Si6–F9", "group": "F", "length_ang": 1.633, "bond_order": 0.6, "charge": -0.6, "hydrogen_bonds_accepted": 0, "angle_from_the_leaving_atom": 120}, {"atoms": "Si6–O16", "group": "OH", "length_ang": 1.677, "bond_order": 0.67, "charge": -0.85, "hydrogen_bonds_accepted": 1, "angle_from_the_leaving_atom": 124}], "imaginary_modes_counted_as_real_per_cm": ["60i"]}, {"point": "saddle 7", "what": "Between the two ends of its descents, H24 moves from O14 to N5.", "unstable_mode_per_cm": "650i", "that_mode_mostly_changes": ["O14–H24", "N5–H24"], "free_energy_at_25_C_kJ_per_mol": {"ωB97M-V": 31.3, "PBE0-D3(BJ)": 22.7, "r²SCAN-D4": 14.2, "LC-ωPBE-D3(BJ)": 24.6, "ωB97M-V in C-PCM": 43.4}, "energy_without_thermal_terms_by_ωB97M-V_kJ_per_mol": -38.2, "centre": "Si6", "centre's_charge": 2.0, "centre's_neighbours": [{"atoms": "Si6–N5", "group": "NH₂(Si), which leaves", "length_ang": 1.843, "bond_order": 0.54, "charge": -1.08, "hydrogen_bonds_accepted": 0}, {"atoms": "Si6–F7", "group": "F", "length_ang": 1.701, "bond_order": 0.49, "charge": -0.62, "hydrogen_bonds_accepted": 0, "angle_from_the_leaving_atom": 85}, {"atoms": "Si6–F8", "group": "F", "length_ang": 1.691, "bond_order": 0.52, "charge": -0.62, "hydrogen_bonds_accepted": 1, "angle_from_the_leaving_atom": 89}, {"atoms": "Si6–F9", "group": "F", "length_ang": 1.622, "bond_order": 0.63, "charge": -0.58, "hydrogen_bonds_accepted": 0, "angle_from_the_leaving_atom": 120}, {"atoms": "Si6–O16", "group": "OH", "length_ang": 1.649, "bond_order": 0.73, "charge": -0.88, "hydrogen_bonds_accepted": 1, "angle_from_the_leaving_atom": 118}], "other_changing_bonds": [{"atoms": "N5–H24", "length_ang": 1.219, "bond_order": 0.49}, {"atoms": "O14–H24", "length_ang": 1.296, "bond_order": 0.33}]}, "intermediate 5", "saddle 5", "the products' complex"], "barrier_at_25_C_kJ_per_mol": {"ωB97M-V": 38.1, "PBE0-D3(BJ)": 29.4, "r²SCAN-D4": 26.2, "LC-ωPBE-D3(BJ)": 33.1, "ωB97M-V in C-PCM": 43.4}}, "net_reaction": {"about": "That bond's reaction with the neutral reagent, between separate molecules in the continuum with no explicit water, each at 1 mol/L but for water, which is pure. Against eight measured equilibria, ωB97M-V's net reactions are 28 kJ/mol (109%) too favourable for the four in which HF replaces a borate's OH, and 6 (47%) off on average for the rest.", "smiles": "F[Si](F)(F)N[Si](F)(F)F + O >> N[Si](F)(F)F + O[Si](F)(F)F", "free_energy_at_25_C_kJ_per_mol": {"ωB97M-V": -52.2, "PBE0-D3(BJ)": -50.3, "r²SCAN-D4": -53.9, "LC-ωPBE-D3(BJ)": -50.1, "CCSD(T)": -51.5, "ωB97M-V in C-PCM": -57.0}, "energy_without_thermal_terms_by_ωB97M-V_kJ_per_mol": -32.4}, "other_saddles_or_held_points": {"about": "These are the structures' own B3LYP-D4 energies, with no thermal terms, above the reactants' complex. None is on the paths above.", "list": [{"between": ["an adduct", "an adduct"], "is_a_saddle": true, "energy_kJ_per_mol": -14.1, "changing_bonds_ang": ["O–H 1.22", "O–H 1.18"]}, {"between": ["intermediate 1", "an adduct"], "is_a_saddle": true, "energy_kJ_per_mol": -7.2, "changing_bonds_ang": ["Si–O 2.57"]}, {"between": ["the products' complex", "an adduct"], "is_a_saddle": true, "energy_kJ_per_mol": -6.0, "changing_bonds_ang": ["N–Si 2.61", "O–H 1.05", "O–H 1.45"]}, {"between": ["intermediate 3", "an adduct"], "is_a_saddle": true, "energy_kJ_per_mol": 3.7, "changing_bonds_ang": ["O–H 1.11", "O–H 1.16", "O–H 1.26", "O–H 1.32"]}, {"between": ["an adduct", "an adduct"], "is_a_saddle": true, "energy_kJ_per_mol": 6.0, "changing_bonds_ang": ["N–H 1.39", "O–H 1.15"]}, {"between": ["intermediate 6", "intermediate 2"], "is_a_saddle": true, "energy_kJ_per_mol": 6.1, "changing_bonds_ang": ["Si–O 2.43", "O–H 1.45", "O–H 1.05", "O–H 1.06", "O–H 1.45"]}, {"between": ["an adduct", "an adduct"], "is_a_saddle": true, "energy_kJ_per_mol": 6.3, "changing_bonds_ang": ["N–H 1.37", "O–H 1.45", "O–H 1.17", "O–H 1.05"]}, {"between": ["an adduct", "an adduct"], "is_a_saddle": true, "energy_kJ_per_mol": 8.2, "changing_bonds_ang": ["O–H 1.25", "O–H 1.17", "O–H 1.60"]}, {"between": ["the products' complex", "intermediate 6"], "is_a_saddle": true, "energy_kJ_per_mol": 14.3, "changing_bonds_ang": ["N–Si 1.93", "N–H 1.33", "O–H 1.18"]}]}, "starts_in_the_search": 8654, "series": ["SiF₃ bound to N, in which what changes is the group that leaves", "SiF₃–NHSiF₃ with each etchant"], "structures_ang": {"the separate cluster": ["F -1.192 -1.942 1.298", "Si -0.971 -1.189 -0.080", "F -2.202 -0.207 -0.252", "F -1.034 -2.305 -1.202", "N 0.475 -0.327 -0.174", "Si 0.822 1.293 0.136", "F 0.845 2.208 -1.158", "F -0.275 1.902 1.103", "F 2.249 1.455 0.803", "H 1.283 -0.887 -0.474"], "the reactants' complex": ["F 2.276 1.275 0.484", "Si 1.435 1.326 1.829", "F 1.886 0.055 2.666", "F 1.926 2.580 2.668", "N -0.206 1.414 1.505", "Si -1.502 2.127 2.283", "F -1.057 2.828 3.632", "F -2.243 3.220 1.403", "F -2.639 1.074 2.653", "O 0.697 1.477 -2.312", "O -0.292 -2.141 -1.995", "P -0.659 -1.506 -0.607", "O -0.952 -0.038 -0.684", "O -1.868 -2.358 -0.124", "O 0.505 -1.823 0.398", "O 1.774 -0.890 -3.002", "O -3.809 -1.185 1.077", "O 2.873 -1.618 -0.589", "H 0.078 1.013 -1.701", "H 1.294 1.972 -1.730", "H 1.478 0.053 -2.881", "H 0.498 -1.711 -2.463", "H 1.460 -1.726 0.037", "H -2.631 -1.859 0.343", "H 2.048 -0.991 -3.927", "H -3.486 -0.478 1.661", "H -4.402 -0.739 0.450", "H -0.495 0.862 0.648", "H 2.663 -1.348 -1.515", "H 3.351 -0.865 -0.207"], "held point 1": ["F -1.023 1.744 1.652", "Si -0.227 2.507 0.516", "F -1.106 3.734 0.028", "F 1.040 3.153 1.222", "N 0.138 1.466 -0.749", "Si 0.568 1.781 -2.341", "F 1.856 0.977 -2.795", "F -0.552 1.465 -3.417", "F 0.887 3.331 -2.489", "O 1.405 0.231 3.371", "O -2.088 -1.183 0.864", "P -0.653 -1.693 1.205", "O -0.411 -1.374 2.698", "O -0.697 -3.282 1.226", "O 0.382 -1.168 0.256", "O -2.560 -0.696 -1.595", "O -0.117 -1.517 -2.441", "O 2.768 -0.021 1.059", "H 0.192 0.466 -0.451", "H 1.988 0.288 2.567", "H 1.085 1.132 3.537", "H -2.294 -0.995 -0.131", "H 0.323 -0.675 2.961", "H -0.932 -3.693 0.375", "H -3.286 -1.239 -1.938", "H -1.739 -1.028 -2.044", "H -0.008 -2.401 -2.823", "H 0.187 -1.591 -1.510", "H 1.984 -0.481 0.682", "H 2.888 0.764 0.503"], "intermediate 1": ["F 2.078 0.102 2.135", "Si 1.065 -0.955 2.765", "F 0.971 -0.557 4.305", "F 1.840 -2.350 2.742", "N -0.395 -1.122 1.968", "Si -1.474 0.167 1.562", "F -0.587 1.213 2.556", "F -2.330 -0.831 0.469", "F -2.834 0.432 2.408", "O 0.741 2.951 0.254", "O -0.238 -0.671 -3.019", "P 0.174 -1.708 -2.039", "O -1.015 -2.407 -1.271", "O 0.839 -2.914 -2.815", "O 1.160 -1.216 -0.943", "O -1.214 1.253 0.266", "O 2.223 1.075 -1.175", "O -1.946 1.127 -2.064", "H -0.566 -2.034 1.543", "H 0.569 3.783 -0.216", "H 1.086 3.209 1.125", "H 1.590 -0.281 -1.049", "H -1.535 -1.828 -0.661", "H 1.190 -3.635 -2.262", "H -0.498 1.967 0.326", "H -1.578 1.155 -0.762", "H 1.752 1.760 -0.646", "H 3.134 1.070 -0.842", "H -2.851 0.790 -2.155", "H -1.352 0.455 -2.503"], "saddle 1": ["F -0.569 3.410 -0.545", "Si 0.826 3.329 -1.325", "F 0.404 3.413 -2.861", "F 1.549 4.714 -1.001", "N 1.814 2.055 -0.924", "Si 1.536 0.339 -1.146", "F 2.229 -0.057 -2.567", "F -0.002 0.688 -1.790", "F 2.788 -0.060 -0.138", "O 1.372 -2.499 1.480", "O -1.744 2.144 2.042", "P -1.262 0.798 1.356", "O 0.202 0.691 1.163", "O -2.045 0.699 -0.022", "O -1.927 -0.235 2.308", "O -1.542 -2.151 -1.161", "O -1.428 -2.626 1.609", "O 0.861 -1.255 -0.743", "H -1.429 2.950 1.594", "H 1.927 -3.292 1.407", "H 1.791 -1.950 2.164", "H -1.622 -2.833 -1.847", "H -0.450 -2.694 1.684", "H -1.444 0.692 -0.800", "H -2.225 -1.490 -1.364", "H 2.660 2.297 -0.406", "H -1.741 -1.227 2.055", "H -1.583 -2.594 0.640", "H 1.138 -1.720 0.113", "H -0.085 -1.534 -0.973"], "intermediate 2": ["F 3.868 1.726 0.010", "Si 2.445 2.262 0.499", "F 2.192 1.546 1.901", "F 2.715 3.799 0.846", "N 1.150 2.116 -0.546", "Si 0.663 0.524 -1.316", "F 1.794 0.563 -2.550", "F -0.495 1.285 -2.291", "F 1.765 -0.324 -0.310", "O 1.111 -1.597 2.028", "O -1.218 2.370 0.858", "P -1.775 0.948 0.460", "O -0.592 0.156 -0.112", "O -2.841 1.171 -0.697", "O -2.449 0.264 1.597", "O -1.418 -2.837 -0.680", "O -1.372 -2.087 1.854", "O 0.137 -1.142 -2.065", "H -0.317 2.506 0.429", "H 1.337 -1.002 2.760", "H 1.344 -1.105 1.211", "H -1.142 -3.760 -0.812", "H -0.359 -1.880 1.981", "H -2.417 1.425 -1.542", "H -2.314 -2.785 -1.056", "H 1.055 2.907 -1.188", "H -1.846 -1.185 1.838", "H -1.444 -2.441 0.911", "H 0.839 -1.652 -2.503", "H -0.415 -1.771 -1.517"], "saddle 2": ["F -0.257 3.336 0.670", "Si 1.241 2.811 0.795", "F 1.659 3.076 2.311", "F 2.125 3.850 -0.038", "N 1.438 1.264 0.178", "Si 0.800 -0.228 1.059", "F 2.037 -0.246 2.193", "F 1.683 -1.260 0.030", "F -0.151 0.784 2.074", "O -1.509 -3.338 0.876", "O -2.212 0.520 -1.668", "P -2.076 -0.126 -0.229", "O -2.997 -1.288 -0.136", "O -2.470 1.022 0.796", "O -0.591 -0.447 -0.016", "O 0.138 -1.711 1.988", "O 0.434 1.120 -2.329", "O 1.154 -1.168 -2.608", "H 2.397 1.107 -0.146", "H -1.392 0.957 -1.994", "H -1.996 -3.858 1.534", "H 0.795 1.283 -1.381", "H -2.165 -2.700 0.499", "H -1.770 1.163 1.472", "H -0.490 -2.391 1.545", "H 0.777 -2.181 2.546", "H 0.414 -1.746 -2.863", "H 0.856 1.757 -2.932", "H 1.359 -1.379 -1.664", "H 0.769 0.015 -2.563"], "intermediate 3": ["F 1.444 -2.506 3.589", "Si 0.876 -1.131 3.039", "F 0.154 -0.443 4.261", "F 2.133 -0.300 2.577", "N -0.209 -1.458 1.723", "Si -0.967 0.135 0.817", "F -2.316 0.014 1.803", "F -1.687 -0.864 -0.309", "F -0.218 1.105 1.976", "O 1.408 -2.910 -0.212", "O 0.175 -0.158 -2.602", "P 1.193 0.307 -1.482", "O 2.316 -0.794 -1.537", "O 0.526 0.178 -0.104", "O 1.757 1.662 -1.740", "O 0.147 3.458 -0.422", "O -2.158 1.199 -2.586", "O -1.607 1.619 -0.016", "H 0.292 -2.024 1.001", "H 0.585 3.789 0.378", "H 2.075 -3.468 0.222", "H -0.993 -2.047 2.039", "H 2.047 -1.648 -1.083", "H 0.901 -3.516 -0.778", "H 0.829 2.915 -0.893", "H -0.936 2.393 -0.097", "H -2.930 0.658 -2.821", "H -2.227 2.004 -3.126", "H -0.668 0.368 -2.670", "H -1.941 1.464 -0.946"], "saddle 3": ["F -0.926 -2.140 -1.377", "Si -2.239 -1.272 -1.413", "F -3.006 -1.315 -0.036", "F -3.193 -1.991 -2.457", "N -1.966 0.359 -1.946", "Si -0.584 1.477 -0.946", "F 0.545 2.396 -0.151", "F -0.683 2.514 -2.252", "F -1.887 2.217 -0.167", "O 0.653 0.504 -1.810", "O -0.589 0.169 0.239", "P -0.706 0.046 1.781", "O -2.093 0.686 2.208", "O 0.347 0.999 2.450", "O -0.628 -1.365 2.232", "O 2.852 0.831 1.637", "O 2.307 -0.739 -0.549", "O 1.238 -2.794 0.790", "H -2.844 0.896 -1.910", "H 1.430 -0.094 -1.210", "H -1.692 0.370 -2.938", "H 3.220 1.710 1.446", "H -2.341 1.449 1.649", "H 1.304 0.910 2.153", "H 1.076 0.939 -2.567", "H 3.460 0.431 2.280", "H 1.901 -1.536 -0.098", "H 2.593 -0.155 0.196", "H 0.562 -2.348 1.356", "H 1.889 -3.154 1.411"], "intermediate 4": ["F -0.946 -2.144 -1.400", "Si -2.257 -1.271 -1.427", "F -3.009 -1.313 -0.041", "F -3.224 -2.000 -2.456", "N -1.985 0.355 -1.958", "Si -0.560 1.475 -0.962", "F 0.528 2.429 -0.138", "F -0.722 2.552 -2.239", "F -1.890 2.182 -0.160", "O 0.643 0.543 -1.809", "O -0.568 0.161 0.239", "P -0.704 0.041 1.773", "O -2.090 0.688 2.191", "O 0.348 0.989 2.460", "O -0.628 -1.370 2.231", "O 2.862 0.816 1.597", "O 2.321 -0.754 -0.480", "O 1.237 -2.724 0.758", "H -2.857 0.900 -1.911", "H 1.608 -0.227 -1.052", "H -1.709 0.372 -2.948", "H 3.221 1.692 1.375", "H -2.339 1.425 1.596", "H 1.299 0.901 2.156", "H 1.024 0.987 -2.580", "H 3.488 0.432 2.232", "H 1.874 -1.560 -0.020", "H 2.600 -0.144 0.265", "H 0.552 -2.311 1.343", "H 1.885 -3.123 1.359"], "saddle 4": ["F 1.397 4.316 0.356", "Si 1.152 3.078 1.314", "F 2.294 2.044 0.999", "F 1.274 3.631 2.785", "N -0.450 2.477 0.953", "Si -1.172 1.105 2.073", "F -1.769 1.894 3.354", "F -2.532 1.248 1.134", "F 0.397 1.013 2.695", "O 1.216 -2.674 0.017", "O -0.361 1.614 -1.600", "P 0.050 0.181 -1.622", "O 0.550 -0.198 -0.185", "O 1.196 -0.038 -2.672", "O -1.063 -0.842 -2.022", "O 2.022 -2.553 -2.664", "O -2.387 -1.836 -0.077", "O -1.363 -0.542 2.119", "H -1.131 3.254 0.946", "H 0.442 -3.248 0.128", "H 1.509 -2.808 -0.914", "H 2.972 -2.678 -2.828", "H 0.787 -1.182 -0.036", "H 1.530 -0.985 -2.738", "H 1.574 -3.127 -3.308", "H -0.467 2.151 -0.073", "H -3.337 -1.648 -0.124", "H -1.633 -1.219 -1.249", "H -0.624 -1.041 2.498", "H -2.069 -1.386 0.743"], "intermediate 5": ["F -1.140 2.176 -2.481", "Si 0.332 1.690 -2.774", "F 0.240 0.451 -3.750", "F 1.089 2.852 -3.529", "N 1.189 1.296 -1.322", "Si 0.599 2.200 0.455", "F 0.245 2.969 1.868", "F 0.609 3.565 -0.418", "F 2.043 1.685 0.986", "O -0.544 -1.851 2.461", "O 0.937 -1.513 -0.913", "P -0.493 -1.920 -1.037", "O -1.423 -0.660 -1.213", "O -0.825 -2.835 -2.276", "O -1.031 -2.810 0.121", "O 1.942 -1.244 1.670", "O -0.693 1.206 0.425", "O -1.948 0.520 2.582", "H 2.181 1.548 -1.435", "H -0.866 -2.463 1.072", "H -0.560 -2.492 3.189", "H 1.192 0.262 -1.150", "H 2.199 -0.313 1.763", "H -0.503 -2.507 -3.135", "H 1.681 -1.334 0.725", "H -2.892 0.358 2.426", "H -1.222 1.056 1.278", "H -1.219 0.080 -0.554", "H -1.533 -0.375 2.638", "H 0.413 -1.597 2.327"], "saddle 5": ["F -1.087 2.147 -2.537", "Si 0.386 1.640 -2.819", "F 0.257 0.413 -3.813", "F 1.134 2.804 -3.590", "N 1.238 1.261 -1.387", "Si 0.532 2.283 0.569", "F 0.168 3.064 1.951", "F 0.562 3.572 -0.388", "F 1.986 1.771 1.031", "O -0.509 -1.877 2.475", "O 0.928 -1.587 -0.897", "P -0.521 -1.908 -1.028", "O -1.379 -0.600 -1.226", "O -0.899 -2.810 -2.264", "O -1.121 -2.756 0.132", "O 1.951 -1.226 1.649", "O -0.701 1.244 0.472", "O -1.936 0.463 2.569", "H 2.221 1.551 -1.448", "H -0.900 -2.442 1.083", "H -0.504 -2.530 3.192", "H 1.244 0.245 -1.170", "H 2.188 -0.289 1.733", "H -0.568 -2.497 -3.124", "H 1.678 -1.333 0.708", "H -2.874 0.287 2.400", "H -1.234 1.021 1.320", "H -1.175 0.127 -0.556", "H -1.507 -0.425 2.641", "H 0.442 -1.612 2.321"], "the products' complex": ["F 0.097 3.902 2.750", "Si 0.331 2.508 2.019", "F 1.168 2.812 0.704", "F 1.307 1.694 2.978", "N -1.165 1.836 1.672", "Si 1.776 -1.701 1.108", "F 3.458 -1.532 1.127", "F 1.769 -1.953 2.719", "F 0.056 -1.854 1.128", "O 0.254 -3.218 -2.187", "O -2.283 0.878 -2.140", "P -1.267 -0.152 -1.642", "O -1.739 -0.663 -0.241", "O -1.241 -1.286 -2.675", "O 0.130 0.503 -1.488", "O -2.470 2.903 -0.688", "O 1.825 -2.996 0.059", "O 1.575 -0.136 0.519", "H -1.896 1.946 2.379", "H 0.889 -3.362 -2.907", "H -0.584 -2.102 -2.472", "H -2.375 1.761 -1.554", "H -1.071 -1.188 0.292", "H -1.211 0.896 1.272", "H -2.013 2.646 0.152", "H -1.956 3.647 -1.044", "H 0.800 -3.117 -1.365", "H 2.719 -3.266 -0.205", "H 2.410 0.344 0.406", "H 0.705 0.252 -0.676"], "saddle 6": ["F 2.076 0.114 2.147", "Si 1.061 -0.943 2.774", "F 0.959 -0.542 4.313", "F 1.841 -2.335 2.759", "N -0.392 -1.119 1.968", "Si -1.473 0.168 1.552", "F -0.592 1.215 2.557", "F -2.328 -0.846 0.468", "F -2.836 0.428 2.398", "O 0.758 2.952 0.262", "O -0.263 -0.669 -3.009", "P 0.165 -1.710 -2.040", "O -1.014 -2.416 -1.264", "O 0.827 -2.907 -2.831", "O 1.161 -1.219 -0.953", "O -1.217 1.241 0.256", "O 2.211 1.075 -1.179", "O -1.931 1.125 -2.049", "H -0.559 -2.033 1.547", "H 0.596 3.791 -0.200", "H 1.110 3.199 1.134", "H 1.586 -0.279 -1.056", "H -1.534 -1.840 -0.650", "H 1.196 -3.624 -2.285", "H -0.510 1.954 0.329", "H -1.590 1.150 -0.823", "H 1.746 1.760 -0.644", "H 3.126 1.069 -0.855", "H -2.841 0.796 -2.134", "H -1.339 0.445 -2.491"], "intermediate 6": ["F 2.085 0.412 2.412", "Si 0.930 0.441 3.524", "F 1.713 0.671 4.895", "F 0.408 -1.062 3.595", "N -0.229 1.628 3.341", "Si -1.322 1.797 2.000", "F -2.030 3.174 2.656", "F -0.566 0.367 1.329", "F -2.746 0.999 2.002", "O 0.380 1.672 -1.420", "O -0.865 -0.400 -2.217", "P -0.604 -1.672 -1.475", "O -1.299 -1.720 -0.063", "O -1.169 -2.956 -2.138", "O 0.935 -1.945 -1.281", "O -0.937 2.582 0.568", "O 2.312 0.189 -0.447", "O -0.606 -3.423 -4.597", "H -0.292 2.327 4.082", "H 1.203 1.229 -1.041", "H -0.145 2.056 -0.626", "H 1.487 -1.164 -0.978", "H -1.095 -0.936 0.510", "H -0.930 -3.114 -3.122", "H -0.172 0.884 -1.790", "H -1.200 3.514 0.512", "H 3.229 0.287 -0.752", "H 2.341 0.242 0.526", "H 0.318 -3.207 -4.805", "H -1.133 -2.872 -5.199"], "saddle 7": ["F -2.123 0.997 -3.983", "Si -1.560 -0.175 -3.087", "F -0.931 -1.222 -4.100", "F -2.743 -0.925 -2.359", "N -0.307 0.287 -1.986", "Si -0.566 1.764 -0.915", "F -2.219 1.560 -1.264", "F 1.111 1.866 -0.725", "F -0.597 3.243 -1.583", "O 2.648 -0.479 -0.122", "O -1.472 -3.355 0.667", "P -0.678 -1.992 0.857", "O -1.837 -0.934 1.070", "O 0.086 -1.640 -0.421", "O 0.181 -2.168 2.071", "O -0.859 1.513 0.688", "O 2.119 -0.564 2.376", "O 1.025 1.806 2.650", "H 0.617 0.303 -2.440", "H 2.340 0.409 -0.385", "H -1.540 0.020 1.017", "H 1.325 -1.229 2.319", "H -0.118 1.635 1.331", "H -0.161 -0.645 -1.214", "H 1.883 -1.055 -0.340", "H 0.595 2.002 3.500", "H 1.722 0.342 2.575", "H 2.448 -0.501 1.399", "H -2.056 -3.388 -0.111", "H 1.667 2.523 2.515"]}, "run_times": ["search by a learned potential (OrbMol-v2) plus a model of solvation (30 atoms): 704 s on 32 vCPUs (AMD EPYC).", "convergence of saddles, with the descents to their ends, by B3LYP-D4 in C-PCM water, in PySCF, 18 runs (30 atoms): 535 to 4,945 s each on 16 vCPUs (AMD EPYC, Intel Xeon).", "relaxation of the lowest candidates by B3LYP-D4 in C-PCM water, in PySCF, 10 runs (30 atoms): 83 to 1,250 s each on 16 vCPUs (AMD EPYC, Intel Xeon).", "vibrations by B3LYP-D4 in C-PCM water, in PySCF, 16 runs (30 atoms): 947 to 1,972 s each on 32 vCPUs (AMD EPYC, Intel Xeon).", "def2-TZVPD single points in PySCF, in four functionals in SMD water, and in ωB97M-V also in C-PCM and a vacuum, 21 runs (30 atoms): 935 to 1,708 s each on 8 vCPUs (AMD EPYC, Intel Xeon).", "search by a learned potential (OrbMol-v2) plus a model of solvation, 4 runs (3 to 10 atoms): 10 to 235 s each on 4 vCPUs (AMD EPYC).", "relaxation of the lowest candidates by B3LYP-D4 in C-PCM water, in PySCF, 4 runs (3 to 10 atoms): 16 to 251 s each on 4 vCPUs (AMD EPYC).", "vibrations by B3LYP-D4 in C-PCM water, in PySCF, 4 runs (3 to 10 atoms): 7 to 211 s each on 4 vCPUs (AMD EPYC).", "search by a learned potential (OrbMol-v2) plus a model of solvation (20 atoms): 636 s on 16 vCPUs (Intel Xeon).", "relaxation of the lowest candidates by B3LYP-D4 in C-PCM water, in PySCF (20 atoms): 182 s on 8 vCPUs (AMD EPYC).", "vibrations by B3LYP-D4 in C-PCM water, in PySCF (20 atoms): 343 s on 16 vCPUs (AMD EPYC).", "def2-TZVPD single points in PySCF, in four functionals in SMD water, and in ωB97M-V also in C-PCM and a vacuum, 5 runs (3 to 20 atoms): 18 to 464 s each on 4 vCPUs (AMD EPYC, Intel Xeon)."]}